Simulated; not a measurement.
{"material": "amorphous SiO₂/largely crystalline HfO₂ with an oxide layer of 75% Gd and 25% Dy", "family": "dipole layers between amorphous silica and largely crystalline hafnia", "design": {"dopant": "Dy", "codopant": "Gd", "share": 75}, "added_cations_1e14_per_cm2": {"Dy": 1.81, "Gd": 5.44}, "method": "Learned potentials made this structure. NEP89 quenched the two films, and PET-MAD relaxed them, and then, with every mass set to 25 u, melted the middle of the stack at 5000 K, held it at 3200 K for 4.5 ps, cooled it to 1400 K in 9 ps and then to 100 K, and relaxed it. r²SCAN in VASP at 420 eV (PAW, Γ point, dipole correction) then relaxed it for up to 12 steps, towards 0.12 eV/Å. Atoms tagged 0 stayed where the potentials put them, and those tagged 2 moved as one body. A threshold shift is the vacuum step of a blank, which is the same stack with a layer of HfO₂, less this stack's. The learned potential is poor for open 4f shells, so it melted Y in place of Dy, and only the DFT relaxation tells the two apart. There Dy is trivalent, with its 4f electrons held in the core, so their levels are left out of the gap. The learned potential is poor for open 4f shells, so it melted Y in place of Gd, and only the DFT relaxation tells the two apart. There Gd is trivalent, with its 4f electrons held in the core, so their levels are left out of the gap. Our DFT code has no PAW file of Eu, Gd or Yb with 4f in the core, so VASP calculated these cells. The undoped ones are our DFT code's.", "check_against_measurements": "This method missed its check: for six elements, differences between mean shifts were 0.32 V off, where 0.25 was allowed and predicting no change gives 0.44. That supports a large change's direction, and not its size. The other quantities are unchecked. Measured with Dy alone, in other stacks: about −0.25 V from a 1 nm cap, of which an unknown share reached the interface (Van Elshocht et al., Journal of Vacuum Science and Technology B 27, 209, 2009). Measured with Gd alone, in other stacks: about −0.35 V from a cap of unknown dose, though +0.11 V without the gate's silicon overlayer (Caraveo-Frescas et al., Applied Physics Letters, 2012).", "limits": "There is no silicon channel, gate metal or fixed charge, and the layer was put at the interface by hand. The potentials have no explicit long-range electrostatics. PET-MAD's energies favour large dipoles more than r²SCAN's do, so it probably exaggerates differences between layers. The slab's free faces can set its gap. The melt's height is fixed by an assumed volume for each oxide, which the added thickness mostly repeats.", "note": "This is one small glass. Its step scatters from glass to glass by 0.6 to 1.2 V, depending on the layer, so only the mean of many is a prediction. A state's shares are of its weight inside VASP's PAW spheres, and another division would give other shares.", "caution": "Some of these results are doubtful; see the notes after them.", "zero_of_the_shifts": "The blank only adds HfO₂ to HfO₂, which should shift nothing, yet its vacuum step lies 0.26 ± 0.05 V from that of the stack with no layer, for an unknown cause. So the zero of these shifts is unsure by about that much, and those from the blank were mostly more negative than the measured ones.", "threshold_shift_of_all_cells_V": {"mean": -0.475, "standard_error": 0.069, "cells": 128, "mean_from_the_stack_with_no_layer": -0.21}, "r2SCAN": {"vacuum_step_hafnia_less_silica_eV": -1.14, "slab_gap_eV": 4.22, "highest_filled_state_shares": {"O": 0.9, "Si": 0.0, "Hf": 0.04, "Gd": 0.05, "Dy": 0.0}, "lowest_empty_state_shares": {"O": 0.15, "Si": 0.0, "Hf": 0.85, "Gd": 0.0, "Dy": 0.0}, "threshold_shift_V": -0.487, "largest_force_left_eV_per_angstrom": 0.795, "dopants": {"Dy": {"effective_coordination_number": 5.99, "oxygen_bond_angstrom": 2.286, "share_of_its_oxygens_on_Si": 0.38, "share_of_its_oxygens_on_Hf": 0.69}, "Gd": {"effective_coordination_number": 4.63, "oxygen_bond_angstrom": 2.253, "share_of_its_oxygens_on_Si": 0.64, "share_of_its_oxygens_on_Hf": 0.36}}, "Si_O_Si_bridges": 41, "oxygens_on_one_Si": 14, "O_O_bonds": 0}, "structure_from_the_learned_potentials": {"cell_angstrom": [10.5, 10.5, 29.0], "elements": "O O O Si O Si Si Si O O O O O O Si O Si Si O O O O O O Si O Si O O Si Si Si O Si O O O Si Si O O O O O O O O Si O O O Si O Si O O O O O O Si O Si O Si O Si O Si O Si O O O O O O O Hf O O O O O O Hf Hf Hf O Hf O Hf O O Hf O O O O O O O O O O Hf O O Hf O O O O Hf O Hf Hf O O O O Hf O Hf O O Hf O O O Hf Hf O O Hf Hf Hf Hf O Hf Hf O O Hf O O O O Gd Gd Dy O Gd Gd O Gd O O O Dy Gd O O O", "tags": "10100011111111100111100011000101010111110011101110101110000000100111000011211211212212221111122212121121122211221111222221211221111121222221222111111111111111111111", "positions_angstrom": [[4.964, 7.855, 11.267], [4.009, 0.845, 5.64], [1.45, 2.312, 12.467], [4.506, 9.771, 5.755], [3.148, 3.468, 6.108], [2.521, 4.906, 6.704], [3.438, 4.87, 9.643], [8.94, 2.988, 9.146], [5.35, 0.277, 13.694], [0.305, 4.55, 12.035], [9.452, 2.398, 13.202], [2.912, 9.004, 12.926], [2.231, 5.671, 10.425], [8.924, 5.751, 14.85], [4.978, 1.495, 14.704], [4.399, 2.02, 8.0], [7.486, 9.611, 5.946], [3.983, 1.91, 9.616], [3.499, 2.199, 14.207], [3.358, 0.554, 10.17], [7.781, 9.073, 11.624], [7.993, 0.663, 5.805], [10.472, 0.589, 6.19], [8.596, 8.468, 5.532], [7.512, 10.144, 10.423], [7.271, 6.677, 10.539], [9.773, 7.464, 6.088], [3.448, 8.718, 5.044], [9.188, 4.302, 8.218], [2.424, 3.192, 13.475], [3.411, 1.947, 6.703], [7.999, 6.928, 14.158], [0.634, 7.739, 5.199], [10.46, 2.93, 12.013], [2.069, 1.305, 7.361], [8.74, 6.968, 12.681], [1.346, 6.768, 12.719], [8.411, 7.583, 11.237], [1.692, 5.404, 11.916], [7.439, 3.214, 9.659], [2.666, 6.396, 5.996], [0.243, 10.16, 8.585], [8.594, 9.774, 9.333], [3.148, 3.298, 9.899], [2.923, 4.552, 12.676], [9.349, 5.873, 6.015], [6.038, 9.889, 9.708], [1.818, 8.084, 13.569], [9.739, 7.808, 10.259], [8.902, 1.745, 8.084], [5.27, 2.091, 10.619], [9.834, 4.478, 6.729], [4.882, 5.4, 10.17], [6.768, 2.54, 10.955], [9.926, 2.704, 10.456], [1.863, 9.152, 6.884], [10.144, 7.732, 7.665], [6.03, 9.548, 5.174], [9.42, 3.087, 5.924], [0.948, 4.583, 6.878], [9.185, 1.55, 6.483], [3.348, 5.159, 8.061], [5.653, 6.843, 10.247], [7.209, 9.273, 7.509], [2.166, 7.961, 5.77], [7.542, 1.074, 11.142], [9.85, 8.816, 8.928], [6.923, 3.502, 12.193], [1.078, 0.036, 7.245], [4.611, 9.432, 7.353], [5.838, 8.989, 8.307], [5.655, 7.423, 8.696], [3.087, 0.747, 19.899], [5.652, 5.992, 18.351], [1.684, 4.256, 23.904], [8.55, 5.813, 18.604], [0.551, 5.964, 18.424], [4.122, 0.746, 23.954], [9.404, 0.542, 17.867], [0.306, 2.166, 18.307], [1.719, 2.509, 21.947], [1.56, 3.866, 14.67], [1.682, 0.755, 23.9], [6.935, 7.75, 23.904], [0.63, 0.73, 20.4], [5.56, 4.25, 22.43], [0.312, 4.252, 22.428], [8.228, 5.999, 23.528], [0.446, 4.091, 20.253], [6.918, 2.411, 19.806], [5.697, 9.64, 18.267], [1.989, 6.069, 19.786], [5.466, 2.565, 18.393], [4.125, 4.248, 23.954], [5.56, 0.748, 22.432], [9.373, 0.751, 23.956], [4.161, 4.56, 16.239], [1.721, 9.5, 21.946], [8.265, 7.816, 20.102], [9.376, 4.25, 23.954], [8.284, 9.16, 17.958], [0.522, 7.788, 20.241], [9.691, 2.503, 22.138], [2.944, 2.376, 17.919], [6.549, 6.143, 14.179], [8.226, 9.498, 23.53], [9.696, 9.504, 22.14], [4.443, 2.498, 22.141], [7.14, 9.497, 19.768], [3.005, 4.24, 19.743], [6.97, 6.001, 21.945], [9.694, 6.001, 22.135], [3.049, 7.854, 20.003], [4.358, 4.372, 18.154], [5.733, 7.805, 20.18], [9.848, 4.198, 18.499], [8.225, 2.5, 23.531], [4.445, 9.497, 22.138], [6.971, 9.495, 21.947], [6.935, 4.252, 23.901], [1.684, 7.749, 23.898], [4.392, 0.82, 18.339], [1.721, 5.997, 21.942], [9.728, 7.637, 18.596], [0.345, 9.592, 18.338], [4.445, 5.998, 22.138], [0.309, 0.754, 22.431], [5.762, 0.715, 20.247], [3.047, 9.482, 17.978], [6.139, 4.277, 20.31], [1.825, 9.57, 19.834], [1.78, 2.385, 19.797], [9.376, 7.748, 23.951], [8.257, 0.706, 19.554], [0.312, 7.75, 22.426], [5.563, 7.748, 22.431], [2.976, 5.998, 23.526], [2.975, 2.5, 23.529], [4.125, 7.748, 23.955], [6.996, 6.136, 19.84], [2.976, 9.497, 23.528], [6.968, 2.499, 21.948], [6.932, 0.749, 23.901], [4.445, 7.792, 18.433], [5.038, 7.892, 16.392], [2.363, 7.326, 14.979], [10.438, 4.057, 16.623], [10.432, 7.65, 16.626], [0.463, 5.82, 15.521], [4.41, 9.914, 11.74], [1.478, 9.081, 16.37], [0.436, 0.542, 15.975], [7.664, 3.817, 14.068], [9.464, 10.491, 14.388], [8.245, 3.053, 18.511], [4.51, 6.29, 15.097], [4.772, 0.745, 16.2], [3.165, 6.237, 18.072], [6.128, 2.612, 14.84], [6.523, 9.551, 16.147], [1.448, 2.47, 16.348], [8.308, 0.566, 16.141], [7.96, 8.467, 14.744], [0.563, 8.979, 14.122]]}, "structure_after_r2SCAN": {"cell_angstrom": [10.5, 10.5, 29.0], "elements": "O O O Si O Si Si Si O O O O O O Si O Si Si O O O O O O Si O Si O O Si Si Si O Si O O O Si Si O O O O O O O O Si O O O Si O Si O O O O O O Si O Si O Si O Si O Si O Si O O O O O O O Hf O O O O O O Hf Hf Hf O Hf O Hf O O Hf O O O O O O O O O O Hf O O Hf O O O O Hf O Hf Hf O O O O Hf O Hf O O Hf O O O Hf Hf O O Hf Hf Hf Hf O Hf Hf O O Hf O O O O Gd Gd Dy O Gd Gd O Gd O O O Dy Gd O O O", "tags": "10100011111111100111100011000101010111110011101110101110000000100111000011211211212212221111122212121121122211221111222221211221111121222221222111111111111111111111", "positions_angstrom": [[4.921, 7.878, 11.256], [4.009, 0.845, 5.64], [1.383, 2.516, 12.247], [4.506, 9.771, 5.755], [3.148, 3.468, 6.108], [2.521, 4.906, 6.704], [3.392, 4.838, 9.624], [8.868, 2.996, 9.122], [5.314, 0.302, 13.579], [0.098, 4.674, 11.961], [9.423, 2.428, 13.157], [2.712, 9.075, 12.903], [2.046, 5.542, 10.202], [8.309, 5.816, 14.846], [4.72, 1.571, 14.48], [4.399, 2.02, 8.0], [7.486, 9.611, 5.946], [3.974, 1.878, 9.596], [3.457, 2.307, 13.692], [3.263, 0.523, 10.028], [7.838, 9.045, 11.624], [7.993, 0.663, 5.805], [10.472, 0.589, 6.19], [8.596, 8.468, 5.532], [7.508, 10.114, 10.422], [7.217, 6.673, 10.485], [9.773, 7.464, 6.088], [3.448, 8.718, 5.044], [9.188, 4.302, 8.218], [2.314, 3.371, 13.3], [3.411, 1.947, 6.703], [7.512, 6.879, 13.897], [0.634, 7.739, 5.199], [10.342, 3.022, 11.945], [2.069, 1.305, 7.361], [8.616, 6.829, 12.624], [1.12, 7.05, 12.056], [8.395, 7.514, 11.19], [1.456, 5.536, 11.688], [7.36, 3.145, 9.656], [2.666, 6.396, 5.996], [0.243, 10.16, 8.585], [8.594, 9.772, 9.332], [3.196, 3.273, 9.935], [2.702, 4.86, 12.625], [9.349, 5.873, 6.015], [6.041, 9.874, 9.711], [1.397, 8.191, 13.172], [9.7, 7.766, 10.212], [8.902, 1.745, 8.084], [5.26, 1.929, 10.63], [9.834, 4.478, 6.729], [4.784, 5.425, 10.217], [6.734, 2.476, 10.99], [9.844, 2.735, 10.413], [1.863, 9.152, 6.884], [10.144, 7.732, 7.665], [6.03, 9.548, 5.174], [9.42, 3.087, 5.924], [0.948, 4.583, 6.878], [9.185, 1.55, 6.483], [3.348, 5.159, 8.061], [5.595, 6.844, 10.244], [7.209, 9.273, 7.509], [2.166, 7.961, 5.77], [7.56, 1.013, 11.208], [9.851, 8.812, 8.921], [6.899, 3.382, 12.255], [1.078, 0.036, 7.245], [4.611, 9.432, 7.353], [5.838, 8.989, 8.307], [5.655, 7.423, 8.696], [2.338, 0.627, 19.41], [5.028, 5.976, 17.744], [0.934, 4.146, 23.281], [7.912, 5.774, 18.069], [-0.108, 5.737, 17.619], [3.373, 0.637, 23.331], [8.708, 0.349, 17.281], [-0.538, 2.108, 17.76], [0.969, 2.4, 21.324], [1.38, 3.898, 14.517], [0.933, 0.646, 23.277], [6.186, 7.641, 23.282], [-0.13, 0.614, 19.789], [4.81, 4.14, 21.808], [-0.438, 4.143, 21.805], [7.479, 5.89, 22.905], [-0.276, 4.053, 19.634], [6.117, 2.335, 19.224], [4.99, 9.515, 17.714], [1.247, 5.893, 19.147], [4.645, 2.459, 17.866], [3.376, 4.139, 23.332], [4.81, 0.639, 21.809], [8.623, 0.642, 23.333], [3.735, 4.497, 15.72], [0.971, 9.391, 21.323], [7.531, 7.754, 19.519], [8.626, 4.141, 23.331], [7.605, 9.055, 17.404], [-0.213, 7.557, 19.611], [8.942, 2.394, 21.515], [2.068, 2.039, 17.33], [6.068, 6.188, 13.735], [7.477, 9.389, 22.907], [8.947, 9.394, 21.518], [3.694, 2.389, 21.518], [6.41, 9.423, 19.188], [2.264, 4.078, 19.074], [6.22, 5.892, 21.322], [8.945, 5.892, 21.512], [2.3, 7.7, 19.39], [3.786, 4.364, 17.618], [5.012, 7.699, 19.602], [9.096, 4.068, 17.885], [7.476, 2.391, 22.908], [3.695, 9.388, 21.515], [6.222, 9.386, 21.324], [6.185, 4.143, 23.278], [0.935, 7.64, 23.275], [3.641, 0.695, 17.832], [0.971, 5.888, 21.319], [9.002, 7.543, 18.009], [-0.327, 9.462, 17.836], [3.696, 5.889, 21.515], [-0.441, 0.645, 21.808], [5.006, 0.597, 19.669], [2.378, 9.395, 17.457], [5.282, 4.222, 19.69], [1.14, 9.451, 19.266], [1.02, 2.249, 19.182], [8.627, 7.639, 23.328], [7.446, 0.678, 18.869], [-0.438, 7.64, 21.803], [4.814, 7.638, 21.808], [2.226, 5.888, 22.904], [2.225, 2.391, 22.906], [3.375, 7.638, 23.332], [6.315, 6.059, 19.256], [2.227, 9.388, 22.906], [6.219, 2.39, 21.325], [6.182, 0.64, 23.278], [3.75, 7.7, 17.838], [4.334, 7.816, 15.82], [1.676, 7.277, 14.557], [9.456, 3.78, 15.908], [9.765, 7.68, 16.092], [-0.012, 5.747, 15.307], [4.23, 9.942, 11.669], [0.832, 9.052, 15.856], [-0.388, 0.324, 15.546], [7.587, 3.651, 14.258], [8.714, 10.328, 13.784], [7.376, 3.214, 18.054], [3.972, 6.159, 14.449], [4.148, 0.711, 15.788], [2.493, 6.102, 17.504], [5.819, 2.655, 14.877], [5.805, 9.497, 15.581], [0.566, 2.253, 15.739], [7.596, 0.516, 15.612], [7.384, 8.463, 14.32], [0.106, 9.119, 13.533]]}, "notes_on_the_results": {"known_limit": "Where our DFT code holds a lanthanide's 4f shell in the core, it uses pslibrary's PAW files with an added f projector. That projector was set by agreement with VASP, so a repeat in VASP isn't wholly independent. "}, "run_times": ["melt and quench of 2 cells with the learned potential PET-MAD, 64 runs (164 atoms): 1,963 to 4,196 s each on 4 vCPUs (AMD EPYC, Intel Xeon).", "r²SCAN relaxation in VASP, 128 runs (164 atoms): 984 to 3,728 s each on 16 vCPUs (AMD EPYC, Intel Xeon).", "HSE06 single point in VASP, 4 runs (164 atoms): 1,331 to 1,927 s each on 16 vCPUs (AMD EPYC, Intel Xeon)."]}